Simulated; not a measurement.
{"formula": "NiIr2Ga3", "space_group": "P4/mmm", "property": "orbital make-up of the electronic states", "method": {"name": "r²SCAN, with Löwdin's projections of the states", "program": "our DFT code", "known_error": "In our tests on 61 crystals, our DFT code and VASP agreed within 0.05 eV on a centre and 1 point on a share nine times in ten, but another choice of orbitals often changes a share by 10 to 60% of itself, and typically moves a centre by 0.1 eV, or by 0.3 for an early metal's d and 0.7 for a metal's p."}, "notes": ["Our DFT code projects the states on free atoms' orbitals, made orthogonal by Löwdin's method, and our own script averages over energy, so counts and shares are approximate.", "A shell's centre is the mean energy of the middle 80% of its filled states, over all its element's atoms, and its marks are the means around their 10% and 90% points. Its count includes its share of the bonds, so a formally empty shell has one too.", "Energies are from the Fermi level, and states are counted down to −12 eV, or −17 for Ga 4s and Ga 4p. A shell may have gaps between its marks, so its centre is a mean and needn't be a level. Weight in a distant band can pull a mark far out, and the centre too.", "Densities of states are of both spins, and are converged to about 5%, except beside narrow peaks and in dips. Those at the Fermi level are averaged over about 0.1 eV, so beside a steep edge they take in its tail.", "The rest of the states lies in shells that aren't named, such as most elements' outer s, or in no orbital, as between the atoms. Most metals' empty p shells aren't projected on, so their neighbours' counts and shares take in part of that weight.", "These states are calculated without spin–orbit coupling, which would split Ir 5d."], "structure": {"cell": {"a": 2.953, "c": 9.109}, "sites": [["Ni", "1a", 0, 0, 0], ["Ir", "2g", 0, 0, 0.3274], ["Ga", "1d", 0.5, 0.5, 0.5], ["Ga", "2h", 0.5, 0.5, 0.1524]], "relaxed_in": "r²SCAN", "starting_structure": "a calculated one from the Alexandria database"}, "values": {"filled_shells": {"Ni 3d": {"electrons_per_atom": 8.9, "centre_eV": -2.19, "lower_mark_eV": -3.9, "upper_mark_eV": -1.0}, "Ir 5d": {"electrons_per_atom": 8.1, "centre_eV": -3.48, "lower_mark_eV": -6.4, "upper_mark_eV": -1.5}, "Ga 4s": {"electrons_per_atom": 1.0, "centre_eV": -8.39, "lower_mark_eV": -11.2, "upper_mark_eV": -4.5}, "Ga 4p": {"electrons_per_atom": 2.2, "centre_eV": -5.24, "lower_mark_eV": -9.6, "upper_mark_eV": -1.7}}, "states_at_the_fermi_level_per_eV_per_atom": 0.31, "mean_states_per_eV_per_atom_in_ranges_from_the_fermi_level": {"−1.5 to 0 eV": 0.42, "−0.3 to 0 eV": 0.4, "0 to 0.3 eV": 0.32, "0 to 1.5 eV": 0.38}, "shares_at_the_fermi_level_percent": {"Ir 5d": 31, "Ni 3d": 30, "Ga 4p": 22, "Ga 4s": 10, "the rest": 8}, "states_at_the_fermi_level_per_eV_per_atom_of_its_element": {"Ni 3d": 0.55, "Ir 5d": 0.28, "Ga 4s": 0.061, "Ga 4p": 0.13}}, "ground_state": {"method": "r²SCAN", "program": "our DFT code", "energy_above_hull_meV_per_atom": 37, "magnetic_order": "none"}, "notes_on_the_results": {"notes": ["Within 1.5 eV of the Fermi level the density of states, per eV and atom and averaged over about 0.1 eV, is highest (1.05) at the lower end of that range. Within 1.5 eV of the Fermi level it is lowest (0.28) at −0.55 eV."]}, "run_times": {"this_property": ["Our DFT code, r²SCAN single point with density of states (6 atoms, 576 k-points, 3,872-point k-mesh for the density of states): 41 s on 4 vCPUs (AMD EPYC)."]}}